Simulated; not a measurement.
{"material": "amorphous SiO₂/largely crystalline HfO₂ with an oxide layer of 75% Nb and 25% Y", "family": "dipole layers between amorphous silica and largely crystalline hafnia", "design": {"dopant": "Y", "codopant": "Nb", "share": 75}, "added_cations_1e14_per_cm2": {"Nb": 5.44, "Y": 1.81}, "method": "Learned potentials made this structure. NEP89 quenched the two films, and PET-MAD relaxed them, and then, with every mass set to 25 u, melted the middle of the stack at 5000 K, held it at 3200 K for 4.5 ps, cooled it to 1400 K in 9 ps and then to 100 K, and relaxed it. r²SCAN at 500 eV (PAW, Γ point, dipole correction) then relaxed it for up to 12 steps, towards 0.12 eV/Å. Atoms tagged 0 stayed where the potentials put them, and those tagged 2 moved as one body. The undoped stacks' and crystalline oxides' values were calculated beforehand in the DFT code, with the same PAW files. A threshold shift is the vacuum step of a blank, which is the same stack with a layer of HfO₂, less this stack's.", "check_against_measurements": "This method missed its check: for six elements, differences between mean shifts were 0.32 V off, where 0.25 was allowed and predicting no change gives 0.44. That supports a large change's direction, and not its size. The other quantities are unchecked. No measured shift was compared for Nb. Measured with Y alone, in other stacks: −0.14 V for 0.1 nm of its oxide, and −0.22 V for 0.7 nm (Zheng et al., IEEE Transactions on Electron Devices, 2022).", "limits": "There is no silicon channel, gate metal or fixed charge, and the layer was put at the interface by hand. The potentials have no explicit long-range electrostatics. PET-MAD's energies favour large dipoles more than r²SCAN's do, so it probably exaggerates differences between layers. The slab's free faces can set its gap. The melt's height is fixed by an assumed volume for each oxide, which the added thickness mostly repeats.", "note": "This is one small glass. Its step scatters from glass to glass by 0.6 to 1.2 V, depending on the layer, so only the mean of many is a prediction. A state's shares are as the DFT code divides it among the atoms, and another division would give other shares.", "zero_of_the_shifts": "The blank only adds HfO₂ to HfO₂, which should shift nothing, yet its vacuum step lies 0.26 ± 0.05 V from that of the stack with no layer, for an unknown cause. So the zero of these shifts is unsure by about that much, and those from the blank were mostly more negative than the measured ones. This layer's mean shift is negative from the blank and positive from the stack with no layer, so the calculation doesn't show which way it moves a threshold.", "threshold_shift_of_all_cells_V": {"mean": -0.268, "standard_error": 0.062, "cells": 126, "mean_from_the_stack_with_no_layer": 0.007}, "r2SCAN": {"vacuum_step_hafnia_less_silica_eV": -1.61, "slab_gap_eV": 3.512, "highest_filled_state_shares": {"O": 0.94, "Si": 0.0, "Hf": 0.03, "Nb": 0.01, "Y": 0.01}, "lowest_empty_state_shares": {"O": 0.33, "Si": 0.0, "Hf": 0.06, "Nb": 0.61, "Y": 0.0}, "threshold_shift_V": 0.603, "largest_force_left_eV_per_angstrom": 0.088, "dopants": {"Nb": {"effective_coordination_number": 4.97, "oxygen_bond_angstrom": 1.939, "share_of_its_oxygens_on_Si": 0.26, "share_of_its_oxygens_on_Hf": 0.63}, "Y": {"effective_coordination_number": 5.36, "oxygen_bond_angstrom": 2.302, "share_of_its_oxygens_on_Si": 0.3, "share_of_its_oxygens_on_Hf": 0.5}}, "Si_O_Si_bridges": 42, "oxygens_on_one_Si": 12, "O_O_bonds": 0}, "structure_from_the_learned_potentials": {"cell_angstrom": [10.5, 10.5, 30.0], "elements": "O Si O Si O O O O O O Si O Si O O O O Si O Si O O O Si O O Si O O O O Si Si Si O O Si O Si O O O O O O O Si Si Si O Si O Si Si O Si O O O O Si O Si Si O O O O O O Si O O Hf O O Hf Hf Hf Hf O Hf O O Hf O Hf Hf Hf Hf O Hf O O O Hf O O Hf Hf O O O O O O O O O O O Hf Hf O O O O O Hf O Hf Hf O Hf Hf O O O Hf O O O O O O O Hf O O O O O O O O O Nb O O Nb Y O O Nb O O O Y O O O O O Nb O Nb Nb O O O", "tags": "01110011101001001010010001100110000011100011000111010000011110111111101121121222211212222111122112211222212212121121222121121112222112111112121111111111111111111111111111", "positions_angstrom": [[3.092, 1.121, 7.788], [0.132, 9.675, 10.627], [5.272, 5.621, 10.057], [7.685, 9.675, 10.906], [2.183, 6.984, 5.997], [3.866, 6.94, 8.037], [1.811, 2.35, 9.625], [10.172, 8.281, 9.985], [1.041, 1.659, 11.985], [9.058, 6.115, 8.706], [0.782, 0.492, 13.058], [5.565, 9.463, 7.63], [1.804, 0.98, 8.753], [0.245, 5.954, 10.748], [3.583, 2.873, 5.974], [0.832, 9.074, 6.635], [9.966, 3.214, 10.349], [8.568, 6.41, 7.196], [1.428, 10.261, 9.795], [7.041, 9.083, 8.191], [3.903, 4.361, 8.271], [0.135, 10.145, 18.957], [1.005, 6.893, 8.308], [4.42, 4.039, 6.757], [9.868, 6.897, 6.306], [3.642, 8.921, 13.13], [6.202, 1.648, 11.414], [9.535, 0.22, 5.627], [8.294, 2.97, 8.256], [9.837, 0.897, 13.692], [6.389, 0.148, 10.802], [8.001, 0.454, 6.16], [0.483, 0.132, 6.362], [3.167, 1.306, 6.183], [6.786, 10.088, 5.422], [8.024, 4.979, 6.573], [1.719, 5.657, 11.341], [5.624, 4.66, 12.48], [5.963, 4.411, 10.871], [7.524, 7.674, 7.437], [7.779, 2.079, 5.981], [0.487, 0.898, 7.809], [7.294, 8.668, 9.706], [7.842, 10.269, 18.813], [7.997, 10.326, 7.689], [5.934, 3.531, 6.963], [3.774, 6.914, 6.393], [8.397, 3.176, 9.952], [9.519, 0.96, 15.279], [2.147, 6.626, 12.541], [7.532, 3.424, 6.905], [4.111, 6.585, 14.312], [3.947, 5.738, 9.144], [5.308, 9.598, 6.033], [4.627, 8.132, 5.681], [0.841, 7.464, 6.784], [4.285, 0.281, 5.615], [7.749, 2.149, 11.07], [7.714, 8.751, 12.248], [0.636, 9.614, 12.179], [0.951, 2.838, 10.909], [4.343, 5.45, 5.929], [10.345, 6.786, 9.44], [2.943, 7.548, 13.627], [7.514, 4.501, 10.381], [5.057, 8.422, 20.667], [1.664, 4.082, 11.679], [2.748, 5.919, 10.153], [8.503, 8.293, 14.79], [1.712, 0.873, 5.55], [7.257, 8.298, 13.717], [5.457, 1.333, 12.818], [3.689, 3.205, 22.571], [6.476, 8.436, 19.203], [9.663, 2.438, 15.862], [8.89, 8.451, 24.526], [1.127, 5.074, 18.908], [10.187, 3.2, 24.154], [2.275, 8.452, 23.053], [4.939, 3.2, 24.156], [6.41, 10.2, 22.764], [4.538, 10.48, 14.092], [3.735, 9.756, 15.818], [8.939, 6.7, 22.568], [1.399, 1.254, 19.122], [8.889, 1.453, 24.526], [10.186, 6.7, 24.154], [10.188, 10.199, 24.155], [7.524, 1.45, 23.05], [4.026, 10.237, 20.509], [2.556, 8.361, 20.943], [3.681, 3.247, 20.328], [10.342, 4.97, 20.636], [8.939, 10.199, 22.569], [3.641, 8.453, 24.529], [8.608, 3.919, 16.653], [2.665, 10.116, 19.104], [3.64, 4.957, 24.53], [2.274, 4.954, 23.054], [3.898, 6.663, 20.465], [10.459, 10.24, 15.833], [0.831, 4.951, 24.576], [3.64, 1.454, 24.528], [8.89, 4.952, 24.527], [1.162, 6.702, 22.765], [7.751, 6.705, 19.054], [8.94, 3.201, 22.568], [6.083, 8.45, 24.574], [7.763, 1.246, 20.876], [6.412, 3.2, 22.765], [2.569, 1.448, 20.88], [4.938, 10.2, 24.155], [1.293, 8.463, 19.306], [7.801, 8.532, 20.843], [6.082, 1.45, 24.577], [5.276, 6.67, 18.851], [1.161, 3.201, 22.767], [1.161, 10.202, 22.766], [7.525, 4.95, 23.05], [10.331, 8.48, 20.801], [2.274, 1.452, 23.054], [9.236, 6.759, 20.482], [1.46, 5.556, 16.925], [7.524, 8.451, 23.051], [9.198, 10.208, 20.413], [2.554, 4.994, 20.848], [9.155, 8.403, 17.348], [3.689, 10.202, 22.57], [4.938, 6.7, 24.154], [6.41, 6.7, 22.764], [3.69, 6.703, 22.57], [0.043, 6.836, 18.878], [8.012, 0.482, 15.68], [0.832, 8.451, 24.578], [10.234, 1.676, 20.313], [5.074, 1.628, 20.492], [9.113, 3.361, 20.399], [4.654, 1.808, 15.51], [7.808, 5.12, 20.929], [0.832, 1.45, 24.578], [1.901, 7.713, 14.884], [6.082, 4.949, 24.576], [6.792, 4.623, 17.514], [5.411, 10.258, 18.986], [1.993, 0.376, 14.163], [9.144, 10.391, 10.677], [5.289, 3.091, 16.608], [9.692, 3.94, 18.41], [1.638, 8.523, 17.211], [6.572, 5.16, 19.287], [3.227, 6.68, 16.592], [6.771, 1.993, 17.428], [2.634, 6.704, 18.897], [1.921, 10.13, 16.126], [6.728, 3.948, 15.105], [5.067, 4.833, 20.522], [1.999, 3.224, 19.068], [10.48, 7.131, 16.114], [4.497, 3.168, 18.318], [7.214, 3.234, 19.581], [6.178, 9.332, 14.331], [6.778, 6.733, 13.858], [9.228, 5.468, 15.825], [7.891, 9.224, 16.402], [5.394, 2.883, 10.651], [6.597, 1.329, 19.223], [5.677, 5.274, 14.249], [6.359, 8.541, 17.13], [1.884, 1.149, 17.13], [4.522, 4.795, 15.908]]}, "structure_after_r2SCAN": {"cell_angstrom": [10.5, 10.5, 30.0], "elements": "O Si O Si O O O O O O Si O Si O O O O Si O Si O O O Si O O Si O O O O Si Si Si O O Si O Si O O O O O O O Si Si Si O Si O Si Si O Si O O O O Si O Si Si O O O O O O Si O O Hf O O Hf Hf Hf Hf O Hf O O Hf O Hf Hf Hf Hf O Hf O O O Hf O O Hf Hf O O O O O O O O O O O Hf Hf O O O O O Hf O Hf Hf O Hf Hf O O O Hf O O O O O O O Hf O O O O O O O O O Nb O O Nb Y O O Nb O O O Y O O O O O Nb O Nb Nb O O O", "tags": "01110011101001001010010001100110000011100011000111010000011110111111101121121222211212222111122112211222212212121121222121121112222112111112121111111111111111111111111111", "positions_angstrom": [[3.092, 1.121, 7.788], [0.135, 9.715, 10.613], [5.302, 5.692, 10.013], [7.707, 9.785, 10.845], [2.183, 6.984, 5.997], [3.866, 6.94, 8.037], [1.818, 2.417, 9.519], [10.174, 8.318, 9.976], [1.218, 1.691, 11.827], [9.058, 6.115, 8.706], [0.851, 0.637, 12.959], [5.565, 9.463, 7.63], [1.804, 0.98, 8.753], [0.248, 6.014, 10.762], [3.583, 2.873, 5.974], [0.832, 9.074, 6.635], [10.006, 3.282, 10.319], [8.568, 6.41, 7.196], [1.454, 10.278, 9.804], [7.041, 9.083, 8.191], [3.903, 4.361, 8.271], [0.214, 10.692, 18.794], [1.005, 6.893, 8.308], [4.42, 4.039, 6.757], [9.868, 6.897, 6.306], [3.668, 9.078, 13.016], [6.248, 1.75, 11.36], [9.535, 0.22, 5.627], [8.294, 2.97, 8.256], [9.951, 1.222, 13.537], [6.418, 0.267, 10.706], [8.001, 0.454, 6.16], [0.483, 0.132, 6.362], [3.167, 1.306, 6.183], [6.786, 10.088, 5.422], [8.024, 4.979, 6.573], [1.728, 5.719, 11.332], [5.712, 4.832, 12.44], [6.021, 4.514, 10.836], [7.524, 7.674, 7.437], [7.779, 2.079, 5.981], [0.487, 0.898, 7.809], [7.296, 8.709, 9.715], [7.9, 10.831, 18.658], [7.997, 10.326, 7.689], [5.934, 3.531, 6.963], [3.774, 6.914, 6.393], [8.438, 3.237, 9.93], [9.584, 1.374, 15.102], [2.192, 6.728, 12.488], [7.532, 3.424, 6.905], [4.179, 6.802, 14.234], [3.947, 5.738, 9.144], [5.308, 9.598, 6.033], [4.627, 8.132, 5.681], [0.841, 7.464, 6.784], [4.285, 0.281, 5.615], [7.8, 2.238, 11.078], [7.761, 8.927, 12.222], [0.606, 9.708, 12.187], [1.008, 2.917, 10.825], [4.343, 5.45, 5.929], [10.337, 6.814, 9.435], [2.973, 7.708, 13.526], [7.569, 4.574, 10.349], [5.125, 8.964, 20.531], [1.688, 4.141, 11.656], [2.752, 5.938, 10.141], [8.589, 8.608, 14.748], [1.712, 0.873, 5.55], [7.33, 8.514, 13.706], [5.508, 1.44, 12.757], [3.765, 3.758, 22.418], [6.55, 9.011, 19.076], [9.749, 2.847, 15.685], [8.965, 9.004, 24.373], [1.245, 5.562, 18.855], [10.262, 3.753, 24.001], [2.351, 9.006, 22.9], [5.014, 3.754, 24.002], [6.486, 10.754, 22.611], [4.561, 10.618, 14.003], [3.756, 9.988, 15.759], [9.014, 7.253, 22.415], [1.484, 1.799, 18.952], [8.965, 2.006, 24.373], [10.262, 7.253, 24.001], [10.263, 10.753, 24.002], [7.599, 2.004, 22.897], [4.077, 10.755, 20.359], [2.625, 8.913, 20.782], [3.828, 3.706, 20.215], [10.404, 5.478, 20.516], [9.014, 10.753, 22.416], [3.716, 9.007, 24.376], [8.669, 4.257, 16.571], [2.727, 10.642, 18.913], [3.716, 5.51, 24.377], [2.35, 5.507, 22.901], [3.977, 7.199, 20.313], [10.508, 10.681, 15.75], [0.906, 5.504, 24.423], [3.716, 2.007, 24.375], [8.966, 5.505, 24.374], [1.237, 7.256, 22.612], [7.844, 7.272, 18.898], [9.016, 3.754, 22.414], [6.159, 9.003, 24.421], [7.838, 1.817, 20.705], [6.487, 3.753, 22.612], [2.63, 1.958, 20.72], [5.013, 10.753, 24.002], [1.341, 8.989, 19.154], [7.872, 9.088, 20.702], [6.158, 2.003, 24.424], [5.361, 7.24, 18.711], [1.236, 3.754, 22.614], [1.237, 10.756, 22.613], [7.6, 5.504, 22.897], [10.388, 9.025, 20.628], [2.349, 2.005, 22.901], [9.31, 7.291, 20.334], [1.542, 5.973, 16.869], [7.599, 9.004, 22.898], [9.264, 10.768, 20.237], [2.632, 5.515, 20.711], [9.258, 8.88, 17.273], [3.765, 10.755, 22.417], [5.013, 7.253, 24.001], [6.486, 7.253, 22.61], [3.765, 7.257, 22.417], [0.139, 7.311, 18.759], [8.064, 0.886, 15.408], [0.908, 9.004, 24.425], [10.333, 2.206, 20.175], [5.178, 2.102, 20.54], [9.175, 3.866, 20.26], [4.806, 1.99, 15.419], [7.876, 5.674, 20.773], [0.908, 2.003, 24.425], [1.946, 7.905, 14.778], [6.158, 5.503, 24.423], [6.855, 5.158, 17.376], [5.465, 10.826, 18.852], [2.067, 0.572, 14.066], [9.173, 10.476, 10.591], [5.437, 3.314, 16.444], [9.796, 4.353, 18.302], [1.648, 8.943, 17.067], [6.675, 5.733, 19.105], [3.268, 7.123, 16.485], [7.074, 2.51, 17.251], [2.716, 7.224, 18.767], [1.968, 10.569, 16.06], [6.824, 4.187, 15.038], [5.115, 5.339, 20.259], [2.228, 3.741, 18.879], [10.508, 7.478, 16.05], [4.834, 3.166, 18.3], [7.274, 3.795, 19.456], [6.208, 9.519, 14.281], [6.87, 6.944, 13.856], [9.26, 5.824, 15.752], [8.011, 9.691, 16.3], [5.442, 2.994, 10.624], [6.605, 1.93, 19.092], [5.739, 5.503, 14.182], [6.458, 9.065, 17.018], [1.959, 1.661, 16.943], [4.591, 4.976, 15.814]]}, "run_times": ["melt and quench of 2 cells with the learned potential PET-MAD, 64 runs (170 atoms): 3,307 to 7,091 s each on 4 vCPUs (AMD EPYC, Intel Xeon).", "r²SCAN relaxation, 127 runs (170 atoms): 112 to 1,051 s each on 16 vCPUs (AMD EPYC, Intel Xeon).", "HSE06 single point, 4 runs (170 atoms): 429 to 949 s each on 16 vCPUs (AMD EPYC, Intel Xeon)."]}